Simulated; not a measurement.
{"formula": "LaMgAg", "space_group": "P-6m2", "property": "relaxed structure and formation energy", "method": {"name": "r²SCAN", "program": "dft", "known_error": "On alloys and other crystals with few anions or none in our tests, it missed measured formation enthalpies by 0.05 eV per atom and volumes by 1.5% on average. Its competing phases and elements may have used any of our builds. Put on one zero, their energies agreed within 0.13 meV per atom in nine of ten, but about one magnetic run in fifty ended in another state."}, "notes": ["A learned potential took the relaxation's first steps, and DFT finished it. No distortion of lower symmetry was looked for, except any that an order of spins or orbitals brings, so the crystal may be unstable against one.", "The hull is built from a list of measured and predicted phases of these elements, in the same method. Most of those were relaxed by a learned potential and then loosely by DFT, which in a few left the potential's cell as it was.", "In our tests the cohesive energies of 22 transition metals missed by 0.4 eV per atom on average, and a compound carries its elements' errors in proportion.", "The states at the Fermi level are averaged over about 0.1 eV.", "The formation energy is relative to double hcp La, hcp Mg and fcc Ag."], "values": {"formation_energy_eV_per_atom": -0.19, "energy_above_hull_meV_per_atom": 78, "cohesive_energy_eV_per_atom": 3.03, "band_gap_eV": 0.0, "states_at_fermi_level_per_eV_per_atom": 0.6, "unenhanced_sommerfeld_coefficient_mJ_per_K2_per_mol_of_atoms": 1.42, "density_g_per_cm3": 5.8, "volume_Å3_per_atom": 25.87, "magnetic_order": "none", "list_of_orders": [{"order": "parallel spins", "energy_meV_per_magnetic_atom": -4.4}, {"order": "no moments", "energy_meV_per_magnetic_atom": 0}], "dimensions_of_bonding": 3, "is_polar": false, "nearest_neighbours_Å": {"Mg–Ag": 2.91, "La–Mg": 3.4}, "neighbours": {"La": "6 Mg at 3.40 Å, 6 Ag at 3.40 Å and 2 La at 3.54 Å", "Mg": "3 Ag at 2.91 Å, 6 La at 3.40 Å and 2 Mg at 3.54 Å", "Ag": "3 Mg at 2.91 Å, 6 La at 3.40 Å and 2 Ag at 3.54 Å"}, "lowest_mixture_of_other_formulas": [{"formula": "La2MgAg2", "space_group": "P4/mbm", "share_of_atoms": 0.556, "formation_energy_eV_per_atom": -0.264, "structure_is_by_analogy": true}, {"formula": "LaMg2Ag", "space_group": "Cmcm", "share_of_atoms": 0.444, "formation_energy_eV_per_atom": -0.238, "structure_is_from": "OQMD"}], "energy_above_that_mixture_meV_per_atom": 63}, "structure": {"cell": {"a": 5.032, "c": 3.54}, "sites": [["La", "1a", 0, 0, 0], ["Mg", "1d", "1/3", "2/3", 0.5], ["Ag", "1f", "2/3", "1/3", 0.5]], "relaxed_in": "r²SCAN", "before_relaxation": {"source": "a calculated one from the Alexandria database", "space_group": "P-6m2", "cell": {"a": 5.023, "c": 3.587}, "sites": [["La", "1a", 0, 0, 0], ["Mg", "1d", "1/3", "2/3", 0.5], ["Ag", "1f", "2/3", "1/3", 0.5]]}}, "notes_on_the_results": {"notes": ["The crystal lies 78 meV per atom above another structure of this formula, one from the Materials Project in space group P-62m. That structure has a formation energy of −0.268 eV per atom and 26.2 Å³ per atom, and is listed with 9 atoms in its primitive cell. On its own mesh of k-points, that structure's gap is zero in r²SCAN. The Materials Project or the COD lists a sample in that space group.", "This is the lowest state found from six collinear starts. The list's distances and energies, per La, are from rougher runs with fewer k-points, on the structure relaxed from parallel spins. With the two compared states relaxed and with the full k-points, the lowest of them loses its moments."]}, "run_times": {"relaxation_and_ground_state": ["The learned potential PET-MAD, first guess at the structure, which DFT may not use (3 atoms): 12 s on 4 vCPUs (AMD EPYC).", "r²SCAN single point, 9 runs: from 7 s (3 atoms, 490 k-points, light settings) to 46 s (6 atoms, 245 k-points, spin-polarised, light settings) on 4 vCPUs (Intel Xeon), summing to 3.1 min.", "r²SCAN relaxation (3 atoms, 704 k-points, 5 steps): 10 s on 4 vCPUs (Intel Xeon).", "r²SCAN relaxation, 3 runs (3 atoms, 3,211 k-points, 5 steps): from 12 s to 33 s (spin-polarised) on 16 vCPUs (Intel Xeon), summing to 73 s.", "r²SCAN single point with band energies (3 atoms, 704 k-points, bands at 234 k-points): 14 s on 4 vCPUs (Intel Xeon).", "Together these used 34 vCPU-minutes."]}}